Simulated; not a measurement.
{"formula": "Ca2MnFeO5", "space_group": "Pnma", "property": "surface energy and band edges", "of": {"face": "(0 1 1)", "terminations": ["2 O, with Fe at 0.10 Å beneath it as cut", "O, with Ca at 0.76 Å beneath it as cut"]}, "method": {"name": "r²SCAN+U (U = 1.7 eV on Mn and 2.5 eV on Fe) on a slab", "program": "dft"}, "notes": ["The cut breaks 16.2 Ca–O (2.31 to 2.85 Å), 4.6 Mn–O (1.92 Å) and 2.3 Fe–O (1.85 Å) bonds per nm², for the two new faces together.", "The slab's two sides differ, so its energy and stress are their means, and any pair of numbers is in the order of the terminations.", "With a U, the d or f electrons at a face may have several states, and no other was sought.", "The slab is bare and stoichiometric. A learned potential (PET-OMat) chose its cut.", "The remaining notes are on the crystal's structure and ground state.", "In our tests on oxides, the gap in r²SCAN with a U missed measured ones by 0.5 eV on average, and was about as often too wide as too narrow.", "r²SCAN+U can choose the wrong magnetic order, or give one to a crystal that really has none."], "caution": "Some of these results are doubtful; see the notes after them.", "values": {"mean_surface_energy_J_per_m2": null, "ionisation_energy_eV": null, "electron_affinity_eV": null}, "structure": {"cell": {"a": 5.283, "b": 15.433, "c": 5.426}, "sites": [["Ca", "8d", 0.0228, 0.1109, 0.4804], ["Mn", "4a", 0, 0, 0], ["Fe", "4c", 0.0534, 0.25, 0.9404], ["O", "4c", 0.4121, 0.25, 0.8854], ["O", "8d", 0.0288, 0.6425, 0.9319], ["O", "8d", 0.226, 0.5142, 0.2749]], "relaxed_in": "r²SCAN+U (U = 1.7 eV on Mn and 2.5 eV on Fe)", "starting_structure": "a calculated one from the Materials Project", "slab": {"atoms": 108, "thickness_A": 15.4, "surface_cell": {"a": 5.28, "b": 16.36, "gamma": 90.0}}}, "ground_state": {"method": "r²SCAN+U", "program": "dft", "energy_above_hull_meV_per_atom": 6, "magnetic_order": "antiferromagnetic"}, "notes_on_the_results": {"notes": ["Those differ slightly, which adds to the error of any difference between the runs, and can by itself fail a check.", "As cut, the slab has an electric field inside, from a polar cut or from charge that passes between its sides, and it wasn't relaxed. Another termination of this face needn't have one. Such a field tilts a slab's levels, and makes its energy depend on its thickness. So its figures are unreliable, and none is given as a value."], "on_the_method": {"known_error": "None applies, since it gives no value."}}, "run_times": {"this_property": ["The learned potential PET-OMat, first guess at the structure, which DFT may not use (36 atoms): 10 s on 4 vCPUs (Intel Xeon).", "The learned potential PET-OMat, screening and relaxations of candidate slabs, 5 runs: from 1.8 min (at most 96 atoms, 1 face) to 9.7 min (at most 200 atoms, 10 faces) on 16 vCPUs (AMD EPYC), summing to 21 min.", "r²SCAN+U relaxation in a fixed cell, 5 runs (spin-polarised): from 80 s (36 atoms, 40 k-points, 5 steps) to 5.5 min (72 atoms, 6 k-points, cell with vacuum, 8 steps) on 16 vCPUs (AMD EPYC), summing to 16 min.", "r²SCAN+U single point, 10 runs (spin-polarised): from 19 s (36 atoms, 32 k-points) to 4.5 min (36 atoms, 572 k-points) on 16 vCPUs (AMD EPYC), summing to 16 min.", "r²SCAN+U single point with band energies, 2 runs (spin-polarised): 16 s (36 atoms, 18 k-points, bands at 1 k-point) and 7.8 min (108 atoms, 8 k-points, bands at 22 k-points, cell with vacuum) on 16 vCPUs (AMD EPYC).", "HSE06 single point with band energies (36 atoms, 18 k-points, bands at 4 k-points, spin-polarised): 2.2 min on 16 vCPUs (AMD EPYC).", "HSE06 single point (72 atoms, 3 k-points, spin-polarised, cell with vacuum): 64 min on 32 vCPUs (AMD EPYC).", "r²SCAN+U single point, with its SCF unconverged (72 atoms, 16 k-points, spin-polarised, cell with vacuum): 51 min on 16 vCPUs (AMD EPYC).", "r²SCAN+U single point, with its SCF unconverged, 4 runs (spin-polarised, cell with vacuum): from 24 min (108 atoms, 8 k-points) to 11 h (72 atoms, 16 k-points) on 32 vCPUs, summing to 20 h.", "r²SCAN+U single point (72 atoms, 16 k-points, spin-polarised, cell with vacuum): 19 min on 16 vCPUs (AMD EPYC).", "r²SCAN+U single point, 3 runs (spin-polarised, cell with vacuum): from 70 min (72 atoms, 110 k-points) to 13 h (108 atoms, 8 k-points) on 32 vCPUs (Intel Xeon), summing to 16 h.", "r²SCAN+U single point, out of memory, 2 runs (spin-polarised, cell with vacuum): 12 s (72 atoms, 110 k-points) and 37 s (108 atoms, 44 k-points) on 32 vCPUs.", "Together these used 1234 vCPU-hours.", "These runs were for 4 cuts of its faces together."]}}